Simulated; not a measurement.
{"formula": "Mg3VI8", "space_group": "R-3m", "property": "band gap", "method": {"name": "HSE06, without phonons or spin–orbit coupling, but for the values that name the coupling", "program": "dft", "known_error": "In our tests on 44 magnetic insulators of 3d metals, HSE06 missed the measured gap, mostly an edge of absorption, by 0.7 eV on average, and was usually too wide."}, "notes": ["Whether the gap is direct is judged in the zone of the magnetic cell, which is twice as large as the crystal's primitive cell and folds its bands.", "Excitations within a partly filled d shell can absorb light far below this gap.", "That is with the moments along c, and is only an estimate, since a magnet's band edges may be other states in the two methods.", "The remaining notes are on the crystal's structure and ground state.", "r²SCAN+U+rVV10 can choose the wrong magnetic order, or give one to a crystal that really has none."], "structure": {"cell": {"a": 8.272, "c": 20.619}, "sites": [["Mg", "9d", 0.5, 0, 0.5], ["V", "3b", 0, 0, 0.5], ["I", "6c", 0, 0, 0.2478], ["I", "18h", 0.1645, 0.8355, 0.58]], "relaxed_in": "r²SCAN+U+rVV10 (U = 1 eV on V)", "starting_structure": "a calculated one from the Alexandria database"}, "values": {"band_gap_eV": 3.81, "gap_type": "indirect, but nearly direct", "least_direct_gap_eV": 3.83, "band_gap_with_spin_orbit_eV": 3.78, "sizes_of_the_largest_moments_within_atomic_spheres_μB": {"V": 2.7}}, "ground_state": {"method": "r²SCAN+U+rVV10", "program": "dft", "energy_above_hull_meV_per_atom": 1, "band_gap_eV": 2.98, "band_gap_with_spin_orbit_eV": 2.95, "magnetic_order": "antiferromagnetic"}, "notes_on_the_results": {"notes": ["The gap with spin–orbit coupling is HSE06's, less the 0.03 eV that the coupling takes from the gap in r²SCAN+U+rVV10 on this structure.", "The remaining notes are on the crystal's structure and ground state.", "The crystal's relaxation began in space group C2/m with 12 atoms in the primitive cell, and ended within 0.03 Å of the higher symmetry of space group R-3m.", "The spins lie 8.3 Å or more apart and hardly couple, so they would be paramagnetic at all but the lowest temperatures."]}, "run_times": {"this_property": ["HSE06 single point with band energies (24 atoms, 8 k-points, bands at 5 k-points, spin-polarised): 72 s on 32 vCPUs (Intel Xeon)."]}}